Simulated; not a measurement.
{"formula": "InTi4Se8", "space_group": "F-43m", "property": "magnetic ground state among collinear orders", "method": {"name": "r²SCAN", "program": "dft", "known_error": "On insulators without a U in our tests, it told rightly whether a magnet has a net moment or is an antiferromagnet in 124 of 135, missed measured ordered moments by 0.4 μB on average, and gave an order to 9 of 22 that really have none. Its competing phases and elements may have used any of our builds. Put on one zero, their energies agreed within 0.13 meV per atom in nine of ten, but about one magnetic run in fifty ended in another state."}, "notes": ["The moments are spins alone, and a site's is that within a sphere whose radius is about 0.4 of its atom's shortest bond.", "A label such as Se2 counts that element's sites, in the structure's order."], "caution": "Some of these results are doubtful; see the notes after them.", "structure": {"cell": {"a": 10.669}, "sites": [["In", "4a", 0, 0, 0], ["Ti", "16e", 0.3904, 0.3904, 0.3904], ["Se", "16e", 0.1392, 0.1392, 0.1392], ["Se", "16e", 0.6249, 0.6249, 0.6249]], "relaxed_in": "r²SCAN", "starting_structure": "a calculated one from the Alexandria database"}, "values": {"magnetic_order": "antiferromagnetic", "kind_of_order_is_decided_in_this_method": true, "net_moment_μB_per_formula_unit": 0.0, "site_moments_μB": {"Ti": [0.58, -0.58], "Se2": [0.03, -0.03]}, "list_of_orders": [{"order": "the ground state's order (spins opposed in none of the Ti–Ti pairs at 3.31 Å, 2/3 at 4.24 Å and 2/3 at 6.55 Å)", "energy_meV_per_magnetic_atom": -5.4}, {"order": "spins opposed in none of the Ti–Ti pairs at 3.31 Å, half at 4.24 Å and half at 6.55 Å", "energy_meV_per_magnetic_atom": -4.1}, {"order": "parallel spins", "energy_meV_per_magnetic_atom": 0}, {"order": "spins opposed in 2/3 of the Ti–Ti pairs at 3.31 Å, 2/3 at 4.24 Å and 2/3 at 6.55 Å (0.4 μB on Ti)", "energy_meV_per_magnetic_atom": 41}]}, "ground_state": {"method": "r²SCAN", "program": "dft", "energy_above_hull_meV_per_atom": 6}, "notes_on_the_results": {"notes": ["By their coarse meshes of k-points, the list's energies can be several meV off.", "Spins are parallel out to 3.31 Å, and opposed in 2/3 of the Ti–Ti pairs at 4.24 Å. The spins form (100) layers 2.3 to 3.0 Å apart, two up and two down.", "This is the lowest state found from eight collinear starts. The list's distances and energies, per Ti, are from rougher runs with fewer k-points, on the structure relaxed from parallel spins. With the full k-points, and relaxed only where that promised a gain, this state lies 5.1 meV per Ti below parallel spins. Relaxing this order promised next to no gain, so its structure is the one to which the parallel start relaxed. The list leaves out further states, from +42 up.", "Calculated moments can open a gap as narrow as this crystal's in one that is really a metal, as r²SCAN's do in TaSe₂, though a real gap may also be wider."]}}